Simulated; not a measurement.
{"formula": "NaEuCr2O8", "space_group": "I-4", "property": "relaxed structure and formation energy", "method": {"name": "r²SCAN", "program": "dft", "known_error": "On oxides and halides in our tests, it missed measured formation enthalpies by 0.07 eV per atom and volumes by 1% on average. Its competing phases and elements may have used any of our builds. Put on one zero, their energies agreed within 0.13 meV per atom in nine of ten, but about one magnetic run in fifty ended in another state."}, "notes": ["A learned potential took the relaxation's first steps, and DFT finished it. No distortion of lower symmetry was looked for, except any that an order of spins or orbitals brings, so the crystal may be unstable against one.", "The hull is built from a list of measured and predicted phases of these elements, in the same method. Most of those were relaxed by a learned potential and then loosely by DFT, which in a few left the potential's cell as it was.", "In our tests the cohesive energies of 22 transition metals missed by 0.4 eV per atom on average, and a compound carries its elements' errors in proportion.", "A label such as Cr1 counts that element's sites, in the structure's order.", "r²SCAN puts Eu's filled 4f levels too high, which narrows the gap of a compound of divalent Eu or closes it, and its volume can be 5% too small. It also binds trivalent Eu too weakly, by about 0.6 eV for each Eu atom beyond its usual error, in our test against measurement.", "Beside the open 4f shell of trivalent Ce, Eu or Yb, the gap in r²SCAN usually opens at the 4f levels, and was 4 to 8 times too narrow in our tests on five oxides.", "r²SCAN can choose the wrong magnetic order, or give one to a crystal that really has none."], "caution": "Some of these results are doubtful; see the notes after them.", "structure": {"cell": {"a": 5.06, "c": 11.547}, "sites": [["Na", "2a", 0, 0, 0], ["Eu", "2c", 0, 0.5, 0.25], ["Cr", "2b", 0, 0, 0.5], ["Cr", "2d", 0, 0.5, 0.75], ["O", "8g", 0.1181, 0.2399, 0.419], ["O", "8g", 0.1273, 0.7437, 0.8261]], "relaxed_in": "r²SCAN", "before_relaxation": {"source": "a calculated one, made by putting other elements into a structure from the Materials Project or the Crystallography Open Database and relaxing it with the learned potential PET-OMat", "space_group": "I-4", "cell": {"a": 5.162, "c": 11.82}, "sites": [["Na", "2a", 0, 0, 0], ["Eu", "2c", 0, 0.5, 0.25], ["Cr", "2b", 0, 0, 0.5], ["Cr", "2d", 0, 0.5, 0.75], ["O", "8g", 0.1139, 0.2399, 0.42], ["O", "8g", 0.1255, 0.7427, 0.825]]}}, "values": {"formation_energy_eV_per_atom": -2.224, "energy_above_hull_meV_per_atom": 21, "cohesive_energy_eV_per_atom": 4.97, "band_gap_eV": 0.33, "gap_is_direct": true, "least_direct_gap_eV": 0.33, "density_g_per_cm3": 4.57, "volume_Å3_per_atom": 12.32, "magnetic_order": "ferromagnetic", "kind_of_order_is_decided_in_this_method": false, "net_moment_μB_per_formula_unit": 6.0, "dimensions_of_bonding": 3, "is_polar": false, "nearest_neighbours_Å": {"Cr–O": 1.65, "Eu–O": 2.43, "Na–O": 2.48}, "neighbours": {"Na": "8 O (4 at 2.48 and 4 at 2.52 Å) [NaO₈ triangular dodecahedron]", "Eu": "8 O (4 at 2.43 and 4 at 2.45 Å) [EuO₈ triangular dodecahedron]", "Cr1": "4 O at 1.65 Å [CrO₄ tetrahedron]", "Cr2": "4 O at 1.65 Å [CrO₄ tetrahedron, angles 107 to 115°]", "O1": "1 Cr at 1.65 Å, 1 Eu at 2.43 Å and 1 Na at 2.52 Å", "O2": "1 Cr at 1.65 Å, 1 Eu at 2.45 Å and 1 Na at 2.48 Å"}, "shortest_distances_of_other_pairs_Å": {"Na–Cr": 3.58, "Eu–Cr": 3.58, "Na–Eu": 3.84, "Cr–Cr": 3.84}, "lowest_mixture_of_other_formulas": [{"formula": "EuCrO4", "space_group": "I4_1/amd", "share_of_atoms": 0.5, "formation_energy_eV_per_atom": -2.618, "structure_is_from": "the Materials Project"}, {"formula": "Na2Cr2O7", "space_group": "P-1", "share_of_atoms": 0.458, "formation_energy_eV_per_atom": -1.956, "structure_is_from": "the Materials Project"}, {"formula": "O2", "space_group": "C2/m", "share_of_atoms": 0.042, "formation_energy_eV_per_atom": -0.028, "structure_is_from": "the Materials Project"}], "energy_above_that_mixture_meV_per_atom": -17}, "notes_on_the_results": {"notes": ["Through its 8 O, Na shares edges with 4 Eu, and corners with 8 Cr. Through its 8 O, Eu shares edges with 4 Na, and corners with 8 Cr. Through its 4 O, each Cr shares corners with 4 Na and 4 Eu.", "The formation energy is relative to bcc Na, distorted bcc Eu (antiferromagnetic in r²SCAN), antiferromagnetic bcc Cr and O₂ molecules.", "The crystal lies 21 meV per atom above another structure of this formula, one built by analogy with a form of NaLaCr₂O₈, in space group I-4m2. That structure has a formation energy of −2.245 eV per atom and 13.7 Å³ per atom, and is listed with 12 atoms in its primitive cell. On its own mesh of k-points, that structure's gap is 0.5 eV in r²SCAN (a full calculation may find another magnetic order, and a gap that differs by about 1 eV).", "Its Eu has a moment of about 6 μB, which marks it as trivalent, or nearly so. The real trivalent ion has no moment in its ground state, since its orbital moment, which is left out here, cancels its spin. r²SCAN also puts its one empty majority-spin 4f level at or just above the Fermi level, which closes any real gap or makes it far too narrow.", "The magnetic order is undecided, since the lowest states are too close to rank with confidence.", "The band gap is direct, at a point near k = (0.07, 0.22, 0). Both edges of the gap belong to the majority spin. The conduction bands are as low at Γ, to within 0.01 eV. Here k is in the reciprocal axes of the conventional cell."]}, "run_times": {"relaxation_and_ground_state": ["r²SCAN single point, 8 runs (12 atoms, spin-polarised): from 24 s (75 k-points, light settings) to 37 s (128 k-points, light settings) on 4 vCPUs (Intel Xeon), summing to 4.3 min.", "r²SCAN single point, 5 runs (24 atoms, spin-polarised): from 12 s (64 k-points, light settings) to 32 s (128 k-points) on 16 vCPUs, summing to 1.8 min.", "r²SCAN relaxation (12 atoms, 128 k-points, spin-polarised, 6 steps): 7 s on 16 vCPUs (AMD EPYC).", "r²SCAN single point with band energies, 2 runs (12 atoms, 256 k-points, spin-polarised): 11 s (bands at 146 k-points) and 19 s (bands at 34 k-points) on 16 vCPUs.", "Together these used 56 vCPU-minutes."]}}